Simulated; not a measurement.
{"formula": "Rh4IrPt4", "space_group": "I4/mmm", "property": "relaxed structure and formation energy", "method": {"name": "r²SCAN", "program": "dft", "known_error": "On alloys and other crystals with few anions or none in our tests, it missed measured formation enthalpies by 0.05 eV per atom and volumes by 1.5% on average. Its competing phases and elements may have used any of our builds. Put on one zero, their energies agreed within 0.13 meV per atom in nine of ten, but about one magnetic run in fifty ended in another state."}, "notes": ["A learned potential took the relaxation's first steps, and DFT finished it. No distortion of lower symmetry was looked for, except any that an order of spins or orbitals brings, so the crystal may be unstable against one.", "The values with spin–orbit coupling rest on a further run, with no atom moved. All the others leave it out.", "The hull is built from a list of measured and predicted phases of these elements, in the same method. Most of those were relaxed by a learned potential and then loosely by DFT, which in a few left the potential's cell as it was.", "In our tests the cohesive energies of 22 transition metals missed by 0.4 eV per atom on average, and a compound carries its elements' errors in proportion.", "The states at the Fermi level are averaged over about 0.1 eV.", "The formation energy is relative to fcc Rh, fcc Ir and fcc Pt.", "Our list of phases has no other structure of this formula, so none was compared."], "values": {"formation_energy_eV_per_atom": 0.003, "energy_above_hull_meV_per_atom": 42, "cohesive_energy_eV_per_atom": 5.73, "band_gap_eV": 0.0, "states_at_fermi_level_per_eV_per_atom": 1.58, "unenhanced_sommerfeld_coefficient_mJ_per_K2_per_mol_of_atoms": 3.72, "density_g_per_cm3": 17.67, "volume_Å3_per_atom": 14.46, "magnetic_order": "none", "formation_energy_with_spin_orbit_eV_per_atom": 0.002, "band_gap_with_spin_orbit_eV": 0.0, "states_at_fermi_level_with_spin_orbit_per_eV_per_atom": 1.52, "dimensions_of_bonding": 3, "is_polar": false, "nearest_neighbours_Å": {"Rh–Rh": 2.68, "Ir–Pt": 2.73}, "neighbours": {"Rh": "5 Rh (1 at 2.68 and 4 at 2.71 Å), 6 Pt (2 at 2.74 and 4 at 2.75 Å) and 1 Ir at 2.77 Å [cuboctahedron]", "Ir": "8 Pt at 2.73 Å and 4 Rh at 2.77 Å [cuboctahedron]", "Pt": "2 Ir at 2.73 Å, 4 Pt (2 at 2.73 and 2 at 2.74 Å) and 6 Rh (2 at 2.74 and 4 at 2.75 Å) [cuboctahedron]"}, "shortest_distances_of_other_pairs_Å": {"Ir–Ir": 3.86}, "lowest_mixture_of_other_formulas": [{"formula": "Rh2IrPt", "space_group": "P4/mmm", "share_of_atoms": 0.444, "formation_energy_eV_per_atom": -0.05, "structure_is_from": "our own calculations"}, {"formula": "RhPt2", "space_group": "Immm", "share_of_atoms": 0.333, "formation_energy_eV_per_atom": -0.028, "structure_is_from": "Alexandria"}, {"formula": "RhPt", "space_group": "I4_1/amd", "share_of_atoms": 0.222, "formation_energy_eV_per_atom": -0.029, "structure_is_from": "Alexandria"}], "energy_above_that_mixture_meV_per_atom": 42}, "structure": {"cell": {"a": 8.212, "c": 3.858}, "sites": [["Rh", "8i", 0.3367, 0, 0], ["Ir", "2a", 0, 0, 0], ["Pt", "8h", 0.3335, 0.3335, 0]], "relaxed_in": "r²SCAN", "before_relaxation": {"source": "a calculated one from the Alexandria database", "space_group": "I4/mmm", "cell": {"a": 8.287, "c": 3.894}, "sites": [["Rh", "8i", 0.3357, 0, 0], ["Ir", "2a", 0, 0, 0], ["Pt", "8h", 0.3335, 0.3335, 0]]}}, "notes_on_the_results": {"notes": ["No lower state came from starting with parallel or opposed spins. The first, coarse run had moments, which died in the relaxation."]}, "run_times": {"relaxation_and_ground_state": ["The learned potential PET-MAD, first guess at the structure, which DFT may not use (9 atoms): 12 s on 4 vCPUs (AMD EPYC).", "r²SCAN single point, 12 runs (9 atoms): from 8 s (320 k-points, light settings) to 41 s (320 k-points, spin-polarised, light settings) on 4 vCPUs (AMD EPYC), summing to 3.6 min.", "r²SCAN single point, 6 runs (spin-polarised, light settings): from 7 s (18 atoms, 160 k-points) to 36 s (18 atoms, 180 k-points) on 16 vCPUs (AMD EPYC), summing to 1.7 min.", "r²SCAN relaxation, 2 runs (9 atoms, 320 k-points, spin-polarised, 4 steps): 16 s each on 16 vCPUs (AMD EPYC).", "r²SCAN single point with band energies (9 atoms, 320 k-points, bands at 159 k-points): 25 s on 4 vCPUs (AMD EPYC).", "r²SCAN single point with density of states (9 atoms, 192 k-points, 1,536-point k-mesh for the density of states): 16 s on 4 vCPUs (AMD EPYC).", "r²SCAN+SOC single point with density of states (9 atoms, 192 k-points, 1,536-point k-mesh for the density of states): 25 s on 16 vCPUs (AMD EPYC).", "Together these used 61 vCPU-minutes."]}}